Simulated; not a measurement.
{"formula": "HfZr2Ni4As4", "space_group": "Pm", "property": "relaxed structure and formation energy", "method": {"name": "r²SCAN", "program": "dft", "known_error": "On compounds other than oxides and halides in our tests, it missed measured formation enthalpies by 0.06 eV per atom and volumes by 1.6% on average. Its competing phases and elements may have used any of our builds. Put on one zero, their energies agreed within 0.13 meV per atom in nine of ten, but about one magnetic run in fifty ended in another state."}, "notes": ["A learned potential took the relaxation's first steps, and DFT finished it. No distortion of lower symmetry was looked for, except any that an order of spins or orbitals brings, so the crystal may be unstable against one.", "The values with spin–orbit coupling rest on a further run, with no atom moved. All the others leave it out.", "The hull is built from a list of measured and predicted phases of these elements, in the same method. Most of those were relaxed by a learned potential and then loosely by DFT, which in a few left the potential's cell as it was.", "In our tests the cohesive energies of 22 transition metals missed by 0.4 eV per atom on average, and a compound carries its elements' errors in proportion.", "The states at the Fermi level are averaged over about 0.1 eV.", "A label such as Zr1 counts that element's sites, in the structure's order.", "Our list of phases has no other structure of this formula, so none was compared."], "structure": {"cell": {"a": 6.433, "b": 3.808, "c": 7.194, "beta": 90.11}, "sites": [["Hf", "1a", 0, 0, 0], ["Zr", "1b", 0.0476, 0.5, 0.6223], ["Zr", "1b", 0.5397, 0.5, 0.4856], ["Ni", "1a", 0.3704, 0, 0.7516], ["Ni", "1a", 0.8843, 0, 0.3668], ["Ni", "1b", 0.1393, 0.5, 0.246], ["Ni", "1b", 0.6655, 0.5, 0.8675], ["As", "1a", 0.2591, 0, 0.4105], ["As", "1a", 0.75, 0, 0.6883], ["As", "1b", 0.2966, 0.5, 0.9399], ["As", "1b", 0.7613, 0.5, 0.1826]], "relaxed_in": "r²SCAN", "before_relaxation": {"source": "a calculated one from the Open Quantum Materials Database", "space_group": "Pm", "cell": {"a": 6.449, "b": 3.821, "c": 7.264, "beta": 90.16}, "sites": [["Hf", "1a", 0, 0, 0], ["Zr", "1b", 0.051, 0.5, 0.6247], ["Zr", "1b", 0.5426, 0.5, 0.4867], ["Ni", "1a", 0.3729, 0, 0.753], ["Ni", "1a", 0.8836, 0, 0.3663], ["Ni", "1b", 0.14, 0.5, 0.2459], ["Ni", "1b", 0.667, 0.5, 0.8679], ["As", "1a", 0.2609, 0, 0.4117], ["As", "1a", 0.7531, 0, 0.6881], ["As", "1b", 0.2973, 0.5, 0.9426], ["As", "1b", 0.7594, 0.5, 0.1818]]}}, "values": {"formation_energy_eV_per_atom": -0.831, "energy_above_hull_meV_per_atom": 32, "cohesive_energy_eV_per_atom": 5.18, "band_gap_eV": 0.0, "states_at_fermi_level_per_eV_per_atom": 0.18, "unenhanced_sommerfeld_coefficient_mJ_per_K2_per_mol_of_atoms": 0.43, "density_g_per_cm3": 8.44, "volume_Å3_per_atom": 16.02, "magnetic_order": "none", "formation_energy_with_spin_orbit_eV_per_atom": -0.831, "band_gap_with_spin_orbit_eV": 0.0, "states_at_fermi_level_with_spin_orbit_per_eV_per_atom": 0.18, "dimensions_of_bonding": 3, "is_polar": true, "nearest_neighbours_Å": {"Ni–As": 2.35, "Zr–As": 2.61, "Hf–As": 2.73}, "neighbours": {"Hf": "5 As (2 at 2.73, 1 at 2.76 and 2 at 2.78 Å), 6 Ni at 2.74 to 3.03 Å and 2 Zr at 3.33 Å [1 more As at 3.39 Å]", "Zr1": "5 As (2 at 2.74 and 3 at 2.79 Å), 6 Ni at 2.77 to 3.03 Å, 2 Zr at 3.32 and 3.41 Å and 2 Hf at 3.33 Å [1 more As at 3.66 Å]", "Zr2": "5 As (1 at 2.61, 2 at 2.68 and 2 at 2.75 Å), 6 Ni at 2.86 to 3.10 Å and 2 Zr at 3.32 and 3.41 Å [1 more As at 3.63 Å]", "Ni1 and Ni2": "4 As at 2.39 to 2.55 Å, 2 Ni at 2.66 to 2.81 Å, 4 Zr at 2.85 to 3.05 Å and 1 Hf at 2.74 to 2.98 Å", "Ni3": "4 As (2 at 2.37, 1 at 2.43 and 1 at 2.47 Å), 2 Ni at 2.66 Å, 2 Hf at 2.75 Å and 2 Zr at 2.77 and 3.10 Å [NiAs₄ tetrahedron, angles 104 to 114°]", "Ni4": "4 As (1 at 2.35, 2 at 2.36 and 1 at 2.43 Å), 2 Ni at 2.81 Å, 2 Zr at 2.86 and 3.03 Å and 2 Hf at 3.03 Å [NiAs₄ tetrahedron, angles 93 to 118°]", "As1": "4 Ni (2 at 2.37, 1 at 2.43 and 1 at 2.55 Å) and 4 Zr (2 at 2.68 and 2 at 2.79 Å)", "As2": "4 Ni (2 at 2.36, 1 at 2.47 and 1 at 2.48 Å), 4 Zr (2 at 2.74 and 2 at 2.75 Å) and 1 Hf at 2.76 Å", "As3 and As4": "4 Ni at 2.35 to 2.47 Å, 2 Hf at 2.73 to 2.78 Å and 1 Zr at 2.61 to 2.79 Å"}, "shortest_distances_of_other_pairs_Å": {"Hf–Hf": 3.81}, "lowest_mixture_of_other_formulas": [{"formula": "Zr2Ni3As3", "space_group": "Pnma", "share_of_atoms": 0.727, "formation_energy_eV_per_atom": -0.861, "structure_is_from": "OQMD"}, {"formula": "HfNiAs", "space_group": "P6_3/mmc", "share_of_atoms": 0.273, "formation_energy_eV_per_atom": -0.868, "structure_is_from": "Alexandria"}], "energy_above_that_mixture_meV_per_atom": 32}, "notes_on_the_results": {"notes": ["Through its 5 As, Hf shares edges with 2 Hf, 2 Zr and 6 Ni, and corners with 4 Zr and 8 Ni. Through its 5 As, Zr1 shares edges with 2 Hf, 4 Zr and 6 Ni, and corners with 4 Zr (Zr–As–Zr 135 to 137°) and 8 Ni. Through its 5 As, Zr2 shares edges with 4 Zr and 6 Ni, and corners with 4 Hf, 4 Zr (Zr–As–Zr 135 to 137°) and 8 Ni. Through their 4 As, Ni1 and Ni2 each share edges with 1 Hf, 4 Zr and 2 Ni, and corners with 3 Hf, 2 Zr and 8 Ni (Ni–As–Ni 102 to 127°). Through its 4 As, Ni3 shares edges with 2 Hf, 2 Zr and 2 Ni, and corners with 6 Zr and 8 Ni (Ni–As–Ni 107 to 127°). Through its 4 As, Ni4 shares edges with 2 Hf, 2 Zr and 2 Ni, and corners with 2 Hf, 6 Zr and 8 Ni (Ni–As–Ni 107 to 127°).", "The formation energy is relative to hcp Hf, ω-Zr (lower in r²SCAN than its usual form), ferromagnetic fcc Ni and black As (not its usual form).", "No lower state came from starting with parallel spins.", "It has no gap, as the valence and conduction bands overlap, by at least 0.38 eV.", "With spin–orbit coupling it has no gap, as the valence and conduction bands overlap by at least 0.36 eV. Without it there is none, as they overlap by at least 0.38 eV. The two overlaps come from different k-points, so a change in them needn't all be the coupling's."]}, "run_times": {"relaxation_and_ground_state": ["The learned potential PET-OMat, first guess at the structure, which DFT may not use (11 atoms): 10 s on 4 vCPUs (AMD EPYC).", "r²SCAN single point, 2 runs (11 atoms): 15 s (192 k-points, light settings) and 27 s (48 k-points, spin-polarised) on 4 vCPUs (AMD EPYC).", "r²SCAN single point, 3 runs (11 atoms): from 14 s (192 k-points, spin-polarised, light settings) to 22 s (500 k-points) on 16 vCPUs (AMD EPYC), summing to 51 s.", "r²SCAN relaxation (11 atoms, 216 k-points, 6 steps): 30 s on 16 vCPUs (AMD EPYC).", "r²SCAN single point with band energies, 3 runs (11 atoms, 240 k-points): from 16 s (bands at 30 k-points) to 56 s (bands at 1,148 k-points) on 16 vCPUs (AMD EPYC), summing to 1.8 min.", "r²SCAN single point with band energies (11 atoms, 240 k-points, bands at 15 k-points): 29 s on 4 vCPUs (AMD EPYC).", "r²SCAN single point with density of states (11 atoms, 96 k-points, 768-point k-mesh for the density of states): 15 s on 16 vCPUs (AMD EPYC).", "r²SCAN+SOC single point with density of states (11 atoms, 96 k-points, 768-point k-mesh for the density of states): 56 s on 16 vCPUs (AMD EPYC).", "r²SCAN+SOC single point with band energies (11 atoms, 96 k-points, bands at 14 k-points): 24 s on 16 vCPUs (AMD EPYC).", "Together these used 81 vCPU-minutes."]}}